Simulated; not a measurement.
{"title": "Zn dissolved in MoP", "series": ["Guests in MoP, between the sites", "Guests in MoP, on the Mo site", "Guests in MoP, on the P site", "Zn in conducting borides, oxides and phosphides, between the sites", "Zn in conducting borides, oxides and phosphides, on a metal's site", "Zn in conducting borides, oxides and phosphides, on a non-metal's site"], "method": "Plane-wave PAW DFT in our DFT code, in a neutral periodic cell of the ideal crystal, of fixed size, at 0 K, with no zero-point energy or spin–orbit coupling. The learned potentials PET-MAD-S 1.6 and PET-OMat-S 1.0 proposed starting structures, and give none of the values. r²SCAN relaxed them with quicker settings: a 2×2×2 k-mesh, a smearing of 0.2 eV, coarser grids, larger cores for a host's late metals, and plane waves that fade out around 390 eV. r²SCAN's energies are single points at those structures, on a 5×5×5 mesh (interpolated from a coarser one) with that cutoff at 450 eV and a search for lower electronic and magnetic states, and are extrapolated from a smearing of 0.1 eV to none. PBEsol, RPBE and optB86b-vdW gave single points on the coarse mesh, with spin only where r²SCAN has moments and with those structures stretched to each one's own lattice, and take r²SCAN's correction for the mesh.", "definitions": "A solution energy is that of putting one guest atom in the crystal, and is positive where that costs energy. The guest comes from hexagonal close-packed Zn. A removed host atom goes to a reservoir at either of two limits. Each is where the host meets that pure element (body-centred cubic Mo; black P) or, if that comes first, where the other element's vacancies cost nothing. Each method has its own limits, which are named as in r²SCAN. These are outer bounds, which ignore antisites, the host's other compounds and any that the guest would form. A relaxation volume is by how much the defect would swell the crystal at a fixed shape (which the bulk modulus also assumes), from the cell's pressure. The strain energy is roughly what that swelling would take off the solution energy, and hasn't been taken off. A route's highest saddle includes the making of any vacancy, and so is its activation energy in equilibrium, along its easiest direction. Routes and sites that aren't listed aren't compared, and may be lower.", "known_errors": "These solution energies haven't been checked against measurements. Interstitials' barriers in compounds haven't been checked against measurements. In compounds, activation energies were on average 51% off the measured ones, and 9 of 10 were too high. That misses our mark for the values. In tests, a final mesh 1.6 times as dense moved 9 solution energies by 0.03 eV on average (0.9% of their size, and 0.06 eV at most). Cells of twice the size moved 15 solution energies by 0.05 eV on average (1.4% of their size, and 0.19 eV at most). VASP in our DFT code's place moved 9 solution energies by 0.01 eV on average (0.3% of their size, and 0.03 eV at most).", "doubts": ["Some of these results are doubtful; see the notes after them."], "host": {"name": "MoP", "structure": "WC type", "space_group": "P-6m2 (187)", "r²SCAN lattice constants, Å": [3.236, 3.236, 3.181], "r²SCAN bulk modulus, GPa": 233, "supercell": "128 sites, at least 12.73 Å from their images", "formation energy, eV per atom": {"r²SCAN": -0.71, "PBEsol": -0.76, "RPBE": -0.63, "optB86b-vdW": -0.69}, "r²SCAN mean Bader charges, e": {"Mo": 0.81, "P": -0.81}, "r²SCAN chemical potentials, in eV from the pure elements'": {"Mo-rich": {"Mo": 0.0, "P": -1.41}, "P-rich": {"Mo": -1.41, "P": 0.0}}}, "sites": {"on the Mo site": {"solution energy, eV": {"against pure Mo": {"r²SCAN": 2.84, "PBEsol": 2.93, "RPBE": 2.73, "optB86b-vdW": 2.8}, "Mo-rich": {"r²SCAN": 2.84, "PBEsol": 2.93, "RPBE": 2.73, "optB86b-vdW": 2.8}, "P-rich": {"r²SCAN": 1.43, "PBEsol": 1.4, "RPBE": 1.48, "optB86b-vdW": 1.43}}, "agreement": "r²SCAN, PBEsol, RPBE and optB86b-vdW put its value against pure Mo from 2.73 to 2.93 eV, a spread of 7% of r²SCAN's value.", "in r²SCAN": {"guest's nearest atoms' distances, Å": {"P": [2.52, 2.52, 2.52, 2.52, 2.52, 2.52], "Mo": [3.17, 3.18, 3.24, 3.24, 3.24, 3.24, 3.25, 3.25]}, "guest's Bader charge, e": 0.72, "guest's Bader volume, Å³": 10.9, "guest's moment, μB": 0.0, "relaxation volume, Å³": 3.4, "those distances in the perfect crystal, Å": {"P": [2.45, 2.45, 2.45, 2.45, 2.45, 2.45], "Mo": [3.18, 3.18]}, "guest's distance from the site, Å": 0.01, "largest move of a host atom, Å": 0.07, "strain energy of the fixed cell, eV": 0.0, "atoms around the guest (x y z from it, Å)": "P 0.00 1.90 1.65; P -1.65 -0.95 1.65; P 1.65 -0.95 1.65; P 0.00 1.90 -1.65; P -1.64 -0.95 -1.66; P 1.65 -0.95 -1.65; Mo 0.01 0.00 3.17; Mo 0.01 0.00 -3.18; Mo -1.62 2.81 0.00; Mo -3.24 0.00 0.00; Mo -1.62 -2.81 0.00; Mo 1.63 2.81 0.00; Mo 1.63 -2.81 0.00; Mo 3.25 0.00 0.00"}}, "on the P site": {"solution energy, eV": {"against pure P": {"r²SCAN": 2.24, "PBEsol": 2.24, "RPBE": 2.08, "optB86b-vdW": 2.12}, "Mo-rich": {"r²SCAN": 0.83, "PBEsol": 0.72, "RPBE": 0.83, "optB86b-vdW": 0.75}, "P-rich": {"r²SCAN": 2.24, "PBEsol": 2.24, "RPBE": 2.08, "optB86b-vdW": 2.12}}, "agreement": "r²SCAN, PBEsol, RPBE and optB86b-vdW put its value against pure P from 2.08 to 2.24 eV, a spread of 7% of r²SCAN's value.", "in r²SCAN": {"guest's nearest atoms' distances, Å": {"Mo": [2.53, 2.53, 2.53, 2.53, 2.53, 2.53], "P": [3.13, 3.13, 3.21, 3.21, 3.21, 3.21, 3.21, 3.21]}, "guest's Bader charge, e": -0.16, "guest's Bader volume, Å³": 13.0, "guest's moment, μB": 0.0, "relaxation volume, Å³": 2.1, "those distances in the perfect crystal, Å": {"Mo": [2.45, 2.45, 2.45, 2.45, 2.45, 2.45], "P": [3.18, 3.18]}, "guest's distance from the site, Å": 0.0, "largest move of a host atom, Å": 0.08, "strain energy of the fixed cell, eV": 0.0, "atoms around the guest (x y z from it, Å)": "Mo 0.00 -1.93 1.64; Mo 1.67 0.97 -1.64; Mo 1.67 0.97 1.64; Mo 0.00 -1.93 -1.64; Mo -1.67 0.97 1.64; Mo -1.67 0.97 -1.64; P 0.00 0.00 -3.13; P 0.00 0.00 3.13; P 1.60 -2.78 0.00; P 3.21 0.01 0.00; P -1.60 -2.78 0.00; P 1.61 2.78 0.00; P -3.21 0.01 0.00; P -1.61 2.78 0.00"}}, "added, as an interstitial": {"solution energy, eV": {"r²SCAN": 4.48, "PBEsol": 4.55, "RPBE": 4.59, "optB86b-vdW": 4.54}, "agreement": "r²SCAN, PBEsol, RPBE and optB86b-vdW put it from 4.48 to 4.59 eV, a spread of 2% of r²SCAN's value.", "in r²SCAN": {"form": "The guest lies off the sites, 1.87 Å from the nearest.", "guest's nearest atoms' distances, Å": {"P": [2.13, 2.13, 2.13], "Mo": [2.53, 2.53, 2.53, 2.53, 2.53, 2.53]}, "guest's Bader charge, e": -0.01, "guest's Bader volume, Å³": 9.7, "guest's moment, μB": 0.0, "relaxation volume, Å³": 14.9, "atoms around the guest (x y z from it, Å)": "P 1.84 1.07 0.00; P 0.00 -2.13 0.00; P -1.84 1.06 0.00; Mo 0.00 1.95 1.61; Mo 1.69 -0.98 1.61; Mo -1.69 -0.98 1.61; Mo 0.00 1.95 -1.61; Mo 1.69 -0.98 -1.61; Mo -1.69 -0.98 -1.61", "strain energy of the fixed cell, eV": 0.09}}}, "compared": {"Mo-rich": {"lowest of these sites": {"r²SCAN": "P site", "PBEsol": "P site", "RPBE": "P site", "optB86b-vdW": "P site"}, "each route's highest saddle over the guest on its lowest site, eV": {"as an interstitial": {"r²SCAN": 5.34, "PBEsol": 5.38, "RPBE": 5.22, "optB86b-vdW": 5.34}, "by Mo vacancies": {"r²SCAN": 7.9, "PBEsol": 8.32, "RPBE": 7.4, "optB86b-vdW": 7.78}, "by P vacancies": {"r²SCAN": 3.75, "PBEsol": 3.63, "RPBE": 3.37, "optB86b-vdW": 3.69}}, "lowest of these routes": {"r²SCAN": "by P vacancies", "PBEsol": "by P vacancies", "RPBE": "by P vacancies", "optB86b-vdW": "by P vacancies"}}, "P-rich": {"lowest of these sites": {"r²SCAN": "Mo site", "PBEsol": "Mo site", "RPBE": "Mo site", "optB86b-vdW": "Mo site"}, "each route's highest saddle over the guest on its lowest site, eV": {"as an interstitial": {"r²SCAN": 4.74, "PBEsol": 4.69, "RPBE": 4.57, "optB86b-vdW": 4.67}, "by Mo vacancies": {"r²SCAN": 4.48, "PBEsol": 4.59, "RPBE": 4.24, "optB86b-vdW": 4.36}, "by P vacancies": {"r²SCAN": 5.98, "PBEsol": 5.99, "RPBE": 5.23, "optB86b-vdW": 5.76}}, "lowest of these routes": {"r²SCAN": "by Mo vacancies", "PBEsol": "by Mo vacancies", "RPBE": "by Mo vacancies", "optB86b-vdW": "by Mo vacancies"}}}, "notes_on_the_results": {"doubts": ["The route by Mo vacancies has doubts, which its own record lists."]}, "run_times": ["r²SCAN relaxation of the perfect supercell, in our DFT code (128 atoms): 72 s on 16 vCPUs (AMD EPYC).", "r²SCAN single points at the full cutoff, on the fine mesh with a search for lower electronic states, and on the coarse mesh, in our DFT code (128 atoms): 1,116 s on 16 vCPUs (Intel Xeon).", "single points in PBEsol, RPBE, optB86b-vdW, in our DFT code (128 atoms): 131 s on 8 vCPUs (AMD EPYC).", "relaxations of a reference crystal or molecule in each functional, in our DFT code, 8 runs (1 to 8 atoms): 5 to 62 s each on 8 vCPUs (AMD EPYC).", "a search for single sites' forms with the learned potential PET-OMat-S 1.0, which only proposes structures, 2 runs (128 atoms): 63 to 75 s each on 4 vCPUs (AMD EPYC).", "r²SCAN relaxations of one site, in our DFT code, 2 runs (128 atoms): 121 to 138 s each on 8 vCPUs (AMD EPYC 9755).", "r²SCAN single points at the full cutoff, on the fine mesh with a search for lower electronic states, and on the coarse mesh, in our DFT code, 5 runs (128 to 129 atoms): 33 to 41 s each on one H100.", "single points in PBEsol, RPBE, optB86b-vdW, in our DFT code, 3 runs (128 to 129 atoms): 11 to 20 s each on one H100.", "a search for forms and paths with the learned potential PET-OMat-S 1.0, which only proposes structures (129 atoms): 614 s on 8 vCPUs (AMD EPYC).", "a stretch of the search for the lowest path, which is many r²SCAN relaxations and elastic bands, in our DFT code (129 atoms): 96 s on one H100."]}